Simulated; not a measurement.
{"formula": "LiBa2TcH6", "space_group": "P-3m1", "property": "refractive index and optical absorption", "method": {"name": "r²SCAN by independent particles, moved to HSE06's gap, without excitons, local fields, phonons or spin–orbit coupling", "program": "dft", "known_error": "In our tests on 54 crystals with direct gaps over 1.2 eV, it missed the refractive index measured below the gap by 3% on average, while Abbe numbers were about a quarter too high, and absorption near the edge was often only half the measured."}, "notes": ["The onsets share the error of HSE06's gap. In our tests on 150 semiconductors to which it gave 1 to 4 eV, HSE06 missed the measured gap by 0.3 eV on average, and was up to about 1 eV too narrow in ionic ones.", "The remaining notes are on the crystal's structure and ground state.", "The gap in r²SCAN is typically 20 to 30% too narrow, by our tests."], "structure": {"cell": {"a": 5.602, "c": 4.904}, "sites": [["Li", "1a", 0, 0, 0], ["Ba", "2d", "1/3", "2/3", 0.2525], ["Tc", "1b", 0, 0, 0.5], ["H", "6i", 0.1514, 0.8486, 0.719]], "relaxed_in": "r²SCAN", "starting_structure": "a calculated one from the Alexandria database"}, "values": {"refractive_index_at_long_wavelengths": 2.3, "electronic_permittivity": 5.31, "refractive_index_at_589_nm": 2.49, "refractive_index_at_589_nm_by_polarisation": {"across c": 2.57, "along c": 2.31}, "birefringence_at_long_wavelengths": 0.176, "birefringence_at_589_nm": 0.259, "abbe_number": null, "onset_of_direct_absorption_at_1_per_μm_eV": 2.78, "onset_above_band_gap_eV": 0.26, "onset_of_direct_absorption_at_10_per_μm_eV": 2.93, "direct_absorption_at_589_nm_per_μm": 0, "efficiency_of_an_ideal_solar_cell_0.5_μm_thick_by_direct_absorption_percent": 7.2}, "ground_state": {"method": "r²SCAN", "program": "dft", "energy_above_hull_meV_per_atom": 0, "magnetic_order": "none"}, "notes_on_the_results": {"notes": ["Every transition is moved up by 0.84 eV, which makes the least direct gap 2.61 eV, as in HSE06. The band gap in HSE06 is 2.52 eV, and without phonons nothing is absorbed between the two.", "The transition across r²SCAN's least direct gap, at M, is forbidden or nearly so: its Kane energy 2|p|²/m is under 0.01 eV. The first transition at that point whose mean Kane energy is 1 eV or more lies 2.67 eV higher.", "The polarisations' onsets lie close together: their spread, from where one reaches 1 per μm to where all do, is 0.01 eV.", "Up to 10 eV, the mean ε₂, smoothed by 0.1 eV, has peaks of 5.9 at 4.2 eV, 7.4 at 6.5 eV and 7.1 at 8.3 eV.", "The mean index rises by 0.2120 from 656 to 486 nm, for an Abbe number of 7.0, which doesn't count, since the crystal absorbs at or near those wavelengths.", "Sunlight (AM1.5G) offers 5.9 mA/cm² above the band gap of 2.52 eV, of which a film 500 nm thick on a mirror, with no reflection at its front, absorbs 3.5 by direct transitions. With only the radiative loss of a perfect absorber with that gap, a film's efficiency would be 7.2%."]}, "run_times": {"this_property": ["HSE06 single point with band energies (10 atoms, 80 k-points, bands at 4 k-points): 13 s on 16 vCPUs (Intel Xeon).", "r²SCAN single point with independent-particle optics (10 atoms, 150 k-points, 67 bands, k·p interpolation between the k-points): 44 s on 4 vCPUs (Intel Xeon).", "r²SCAN single point with independent-particle optics (10 atoms, 150 k-points, 1 k-point for the optics, 30 empty bands): 13 s on 4 vCPUs (Intel Xeon).", "Together these used 7.3 vCPU-minutes."]}}